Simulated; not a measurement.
{"step": "Ni(iPr-dad)* → Ni* + iPr-dad*", "abbreviations": {"iPr-dad": "1,4-diisopropyl-1,4-diazabutadiene, C8H16N2"}, "face": "Ni(111)", "about": "Part of a network of reactions for the thermal atomic layer deposition of Ni on itself. The slab was cut from the crystal at rev-vdW-DF2's lattice (a = 3.497 Å), and is 6.1 Å thick, with its lowest 50% of atoms held. It's a magnet in rev-vdW-DF2, with up to 0.7 μB on an atom, and the learned potentials that proposed its structures take no spin. In rev-vdW-DF2's tests of this slab with Cl, CO and an adatom, a finer k-mesh than the energies' moved an energy of adsorption by up to 0.01 eV (0.8%), a wider cell (where the site was the same) by 0.007 eV (0.4%), and more held layers by 0.01 eV (0.6%), where the percentages are of those energies' mean size. r²SCAN+rVV10 makes the clean slab a stronger magnet than rev-vdW-DF2 does (0.81 μB an atom against 0.65), and can stand apart on it: counted from CH₄ and H₂, it puts a C atom 0.48 eV higher, against at most 0.13 on the pure metals without spin.", "method": "Plane-wave PAW DFT in our DFT code. rev-vdW-DF2 made the structures and vibrations, from starts that learned potentials proposed, and r²SCAN+rVV10, optB88-vdW and RPBE are single points on those structures. optB88-vdW is close kin to rev-vdW-DF2, so their agreement shows little, and RPBE has no dispersion, so it binds large fragments too weakly. A star marks what is adsorbed. Each fragment is alone in its cell on a clean face, where a film that grows is crowded and rough. Energies are electronic, with no zero-point energy unless they say so. The slab is Ni100, with its lowest 50 atoms held, in a cell of 1.32 nm² by 25 Å, with a dipole correction. Its k-mesh is 2×2 shifted for structures and 2×2 shifted for energies, which are extrapolated from a Gaussian smearing of 0.2 eV. Each energy had a search for lower electronic states. rev-vdW-DF2's also tested for a magnet, and the other methods have spin only where it found one. Wavenumbers are with the slab held still, so by the reduced mass the stretch of a bond to one of its atoms is too low, by up to about half where that atom is much the lighter. Reactants and products are each at their lowest found, and apart, from runs that aren't among those timed here. Atoms count as bonded within 1.22 times the sum of their covalent radii plus 0.1 Å, and hollows of different stacking aren't told apart.", "search": "The learned potential PET-MAD began 32 scans, and refined the lowest, which it also tried at 24 other places. Another learned potential climbed from 32 copies of the lowest tops. DFT tried 4 of the lowest paths, and a lower one may exist. Moves between sites and conformers are taken to be faster than the step. One calculator jumped between all these structures, which is the likely cause of any warning on its trajectory's energy.", "known_errors": ["Against 15 barriers of small molecules on Ru, Rh, Ir and NiAl, derived from measurements (three are those of functionals that match molecular beams, one of them RPBE), the mean absolute error was 0.41 eV (46% of the mean size) in rev-vdW-DF2, 0.50 (55%) in r²SCAN+rVV10, 0.35 (39%) in optB88-vdW and 0.16 (18%) in RPBE. On average rev-vdW-DF2 put the 7 from the gas 0.56 eV (77%) too low, the 5 splittings on the surface 0.29 eV (31%) too low and the 3 recombinations 0.28 eV (22%) too high. In rev-vdW-DF2, 29 differences between them of over 0.2 eV (0.87 on average) were 58% off, and 86% had the right sign. So rev-vdW-DF2 missed our pass mark (0.2 eV and 25%, with differences under 50% off and 85% right in sign). RPBE met it. Trends between faces are barely tested. No measured case had a halogen, a precursor or a large ligand, or was on Mo or a silicide.", "In all 26 whole reactions that were checked against tabulated enthalpies (of metal halides, carbonyls and RuO₄), all four methods put the way from the gaseous precursor to the film too far uphill, by a mean 1.6 to 1.9 eV a molecule (47% to 57% of the mean size). Their spread doesn't show this error, and how it's shared among the steps is unknown.", "A random 162 steps were searched again on PET-MAD alone, about three times as hard and from another seed. In rev-vdW-DF2 its top was over 0.1 eV lower (about 14% of a typical barrier) in 24, and that much higher in 11. Only 10 of the lower ones were converged saddles that lead to the products, and those were at most 0.5 eV lower.", "As a test of the program alone, VASP made r²SCAN+rVV10 single points on the same structures for 1099 steps of smaller fragments without spin. Its barriers differed from our DFT code's by a mean 0.004 eV (0.6% of their mean size), and by at most 0.03."], "outcome": "The top is a saddle that was converged on DFT's forces, with a negative curvature along its mode. DFT relaxations from its two sides gave the structures before and after it. Those could stop at 0.05 eV/Å, so either may be a shelf and no true minimum.", "top_above_the_reactants_eV": {"rev-vdW-DF2": 0.74, "r²SCAN+rVV10": 0.65, "optB88-vdW": 0.78, "RPBE": 0.9, "range": "0.25 eV, 33% of their mean size (0.13 eV without RPBE)"}, "reaction_energy_eV": {"rev-vdW-DF2": 0.39, "r²SCAN+rVV10": 0.24, "optB88-vdW": 0.46, "RPBE": 0.52, "range": "0.28 eV, 70% of their mean size (0.22 eV without RPBE)", "signs": "agree"}, "rates": {"about": "By transition-state theory, at kT/h over the highest in free energy of the top and the two sides, with no tunnelling, diffusion or count of equivalent paths. Where two fragments meet, a constant is per site, and is to be multiplied by both coverages. The adsorbate's atoms vibrate harmonically on a rigid slab, with imaginary modes and those under 50 cm⁻¹ raised to that, which understates the entropy of what is loosely bound.", "°C": [200, 300, 400], "forward": {"rev-vdW-DF2_zero_point_change_to_the_top_eV": -0.03, "rev-vdW-DF2_prefactor_over_the_top_at_300_°C_per_s": "4.1e+12", "log10_rate_constant_per_s": {"rev-vdW-DF2": [5.1, 6.4, 7.4], "r²SCAN+rVV10": [6.0, 7.1, 8.0], "optB88-vdW": [4.6, 6.0, 7.0], "RPBE": [3.4, 5.0, 6.2], "range": [2.6, 2.1, 1.8], "range_without_RPBE": [1.4, 1.1, 1.0]}}, "backward": {"rev-vdW-DF2_zero_point_change_to_the_top_eV": -0.03, "rev-vdW-DF2_prefactor_over_the_top_at_300_°C_per_s": "3.8e+12", "log10_rate_constant_per_s": {"rev-vdW-DF2": [9.2, 9.8, 10.3], "r²SCAN+rVV10": [8.6, 9.3, 9.8], "optB88-vdW": [9.5, 10.1, 10.5], "RPBE": [8.9, 9.5, 10.0], "range": [0.9, 0.8, 0.7], "range_without_RPBE": [0.9, 0.8, 0.7]}}}, "in_rev-vdW-DF2": {"apart": {"Ni(iPr-dad)*": "Ni to 4 Ni; N to 1 Ni; C to 1 Ni", "Ni*": "Ni to 3 Ni", "iPr-dad*": "N to 2 Ni (×2); C to 1 Ni (×2)"}, "along_the_path": {"before": {"eV_against_the_top_on_the_structures_mesh": -0.29, "parting_Ni1–N12_Å": 1.93, "bonded": "Ni to 3 Ni; N to 1 Ni; C to 1 Ni (×2); N to 2 Ni"}, "top": {"eV_against_the_top_on_the_structures_mesh": 0.0, "parting_Ni1–N12_Å": 2.7, "bonded": "Ni to 4 Ni; N to 1 Ni; C to 1 Ni (×2); N to 2 Ni"}, "after": {"eV_against_the_top_on_the_structures_mesh": -0.3, "parting_Ni1–N12_Å": 3.98, "bonded": "Ni to 3 Ni; N to 2 Ni (×2); C to 1 Ni (×2)"}}, "at_the_top": {"bonds_to_the_slab_Å": {"Ni1–Ni(s)": [2.21, 2.27, 2.6, 2.64], "N12–Ni(s)": [1.92], "C13–Ni(s)": [2.23], "C15–Ni(s)": [2.01], "N17–Ni(s)": [1.92, 1.96]}, "own_bonds_Å": {"C2–C6": 1.52, "C6–C8": 1.53, "C6–N12": 1.49, "N12–C13": 1.36, "C13–C15": 1.44, "C15–N17": 1.42, "N17–C18": 1.5, "C18–C20": 1.53, "C18–C24": 1.53}, "bader_charge_e": -0.44, "bader_charges_e": {"Ni1": 0.16, "C2": 0.01, "C6": 0.32, "C8": 0.02, "N12": -1.03, "C13": 0.39, "C15": 0.24, "N17": -0.99, "C18": 0.32, "C20": 0.02, "C24": 0.01}, "work_function_eV": {"clean": 5.34, "with_it": 4.01}, "d_band_centre_of_the_bonded_atoms_when_clean_eV": -1.46, "moment_of_the_cell_μB": {"clean": 64.57, "with_it": 63.89}, "largest_move_of_a_slab_atom_Å": 0.21, "wavenumbers_cm-1": "75i 59 72 78 83 85 98 140 150 164 199 204 215 224 238 245 254 292 317 322 393 414 436 440 491 539 610 660 775 802 824 876 879 886 900 916 920 932 956 1059 1096 1098 1112 1131 1143 1162 1247 1270 1272 1310 1324 1336 1337 1350 1357 1360 1376 1408 1422 1424 1427 1438 1442 1446 1447 2704 2745 2803 2922 2925 2928 2964 2975 2986 2991 2995 3004 3006 3009 3011 3020", "structure_Å": "Ni1 0.00 0.00 1.73; C2 -2.00 3.74 3.50; H3 -2.97 3.48 3.95; H4 -1.35 4.13 4.31; H5 -2.18 4.54 2.77; C6 -1.42 2.49 2.84; H7 -2.19 2.12 2.12; C8 -1.19 1.38 3.86; H9 -2.10 1.18 4.44; H10 -0.94 0.40 3.38; H11 -0.37 1.63 4.55; N12 -0.17 2.67 2.05; C13 0.50 3.85 2.18; H14 -0.01 4.67 2.70; C15 1.89 4.16 1.94; H16 2.21 5.07 2.47; N17 2.91 3.25 1.59; C18 3.81 2.78 2.69; H19 4.62 2.22 2.18; C20 3.06 1.82 3.60; H21 2.22 2.32 4.10; H22 2.65 0.98 3.01; H23 3.73 1.41 4.37; C24 4.45 3.94 3.46; H25 4.94 4.64 2.78; H26 5.20 3.54 4.15; H27 3.71 4.49 4.06; Ni(s) 1.26 0.05 -0.09; Ni(s) -0.11 2.15 0.20; Ni(s) -0.08 -2.02 0.10; Ni(s) -1.40 0.05 -0.05; Ni(s) 1.09 4.43 0.12; Ni(s) 2.45 2.16 0.08; Ni(s) 3.64 4.31 0.10"}}, "notes": ["Whatever has over nine atoms other than H is in a wider cell than the rest. Each energy is taken against its own cell's clean slab."], "run_times": ["a search for a fragment's poses with the learned potential PET-MAD (127 atoms): 1,393 s on 16 vCPUs (AMD EPYC).", "a search for a step's saddles with the learned potential PET-MAD (127 atoms): 2,266 s on 16 vCPUs (AMD EPYC).", "rev-vdW-DF2 search for a saddle and its ends in our DFT code, with the learned potential PET-MAD choosing the steps, 2 runs (127 atoms): 1,752 to 4,641 s each on 16 vCPUs (AMD EPYC).", "rev-vdW-DF2 relaxation of a slab in our DFT code (100 atoms): 535 s on 16 vCPUs (Intel Xeon).", "rev-vdW-DF2 single point on a slab in our DFT code, with a search for lower electronic states, 3 runs (100 to 127 atoms): 339 to 577 s each on 16 vCPUs (AMD EPYC, Intel Xeon).", "r²SCAN+rVV10 single point on a slab in our DFT code, with a search for lower electronic states, 2 runs (100 to 127 atoms): 732 to 1,492 s each on 16 vCPUs (Intel Xeon).", "optB88-vdW single point on a slab in our DFT code, with a search for lower electronic states, 2 runs (100 to 127 atoms): 319 to 526 s each on 16 vCPUs (AMD EPYC, Intel Xeon).", "RPBE single point on a slab in our DFT code, with a search for lower electronic states, 2 runs (100 to 127 atoms): 339 to 389 s each on 16 vCPUs (AMD EPYC, Intel Xeon).", "searches for saddles and their ends with a learned potential, and not DFT (127 atoms): 8 s on one shared H100.", "rev-vdW-DF2 force constants of an adsorbate by finite differences in our DFT code, 5 runs (127 atoms): 1,962 to 3,988 s each on 16 vCPUs (AMD EPYC, Intel Xeon)."]}